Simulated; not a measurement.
{"formula": "Fe2CoPt9", "space_group": "P4/mmm", "property": "magnetic ground state among collinear orders", "method": {"name": "r²SCAN", "program": "dft", "known_error": "On metals of V to Ni other than oxides and halides in our tests, it told rightly whether a magnet has a net moment or is an antiferromagnet in 82 of 96, made strong magnets' net moments 14% too large on average, and gave moments to 13 of 22 that have no magnetic order. Its competing phases and elements may have used any of our builds. Put on one zero, their energies agreed within 0.13 meV per atom in nine of ten, but about one magnetic run in fifty ended in another state."}, "notes": ["The moments are spins alone, and a site's is that within a sphere whose radius is about 0.4 of its atom's shortest bond.", "A label such as Pt2 counts that element's sites, in the structure's order.", "The values with spin–orbit coupling rest on a further run, with no atom moved and the spins started along c. All the others leave it out.", "Plain r²SCAN's moments in the antiferromagnetic metals that we tested were about right where the measured ones are large, but 1 to 2 μB too high where those are about 2 μB or less. Plain r²SCAN also gives moments, small or large, to many metals that have no magnetic order."], "caution": "Some of these results are doubtful; see the notes after them.", "values": {"magnetic_order": "antiferromagnetic", "kind_of_order_is_decided_in_this_method": true, "net_moment_μB_per_formula_unit": 0.0, "site_moments_μB": {"Fe": [3.59, -3.59], "Co": [2.37, -2.37], "Pt2": [0.13, -0.13, 0.0], "Pt4": [0.15, -0.15, 0.0]}, "with_spin_orbit": {"sizes_of_spin_moments_μB": {"Fe": 3.57, "Co": 2.35}}, "without_it_on_the_same_k_points": {"sizes_of_spin_moments_μB": {"Fe": 3.58, "Co": 2.36}}, "list_of_orders": [{"order": "the ground state's order (spins opposed in none of the Co–Fe pairs at 3.86 Å, half of the Fe–Fe pairs at 3.88 Å and none at 3.93 Å)", "energy_meV_per_magnetic_atom": -14.5}, {"order": "spins opposed in none of the Co–Fe pairs at 3.86 Å, half of the Fe–Fe pairs at 3.88 Å and all at 3.93 Å", "energy_meV_per_magnetic_atom": -9.7}, {"order": "spins opposed in all of the Co–Fe pairs at 3.86 Å, half of the Fe–Fe pairs at 3.88 Å and all at 3.93 Å", "energy_meV_per_magnetic_atom": -4.1}, {"order": "parallel spins", "energy_meV_per_magnetic_atom": 0}, {"order": "Co opposed to Fe (spins opposed in all of the Co–Fe pairs at 3.86 Å, none of the Fe–Fe pairs at 3.88 Å and none at 3.93 Å)", "energy_meV_per_magnetic_atom": 10.3}]}, "structure": {"cell": {"a": 3.874, "c": 11.661}, "sites": [["Fe", "2g", 0, 0, 0.3305], ["Co", "1a", 0, 0, 0], ["Pt", "1c", 0.5, 0.5, 0], ["Pt", "2e", 0, 0.5, 0.5], ["Pt", "2h", 0.5, 0.5, 0.3337], ["Pt", "4i", 0, 0.5, 0.1668]], "relaxed_in": "r²SCAN", "starting_structure": "a calculated one from the Alexandria database"}, "ground_state": {"method": "r²SCAN", "program": "dft", "energy_above_hull_meV_per_atom": 0}, "notes_on_the_results": {"notes": ["By their coarse meshes of k-points, the list's energies can be several meV off.", "Spins are parallel out to 3.85 Å, and opposed in half of the Co–Co pairs at 3.87 Å and in half of the Fe–Fe pairs at 3.87 Å. The spins form alternating (100) layers, 3.9 Å apart.", "This is the lowest state found from 15 collinear starts. The list's distances and energies, per Fe or Co atom, are from rougher runs with fewer k-points, on the structure relaxed from parallel spins. With the two compared states relaxed and with the full k-points, this state lies 17.5 meV per Fe or Co atom below parallel spins. The list leaves out further states, from −2.9 up.", "In its magnetic order, a distortion strains the crystal by up to 0.4% and shifts atoms by up to 0.01 Å, which is averaged out in the structure that is given."]}}